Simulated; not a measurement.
{"conductor": "NiAl (CsCl type)", "boundary": "Σ3 (112)[1-10] symmetric tilt boundary", "disorientation_deg": 60.0, "guest": "Sn in place of Ni", "series": ["The resistance that guests add to the Σ3 (112)[1-10] symmetric tilt boundary of NiAl (CsCl type)", "The resistance that Sn adds to conductors' grain boundaries"], "method": "Landauer transmission at zero bias between two semi-infinite perfect crystals, from plane-wave PAW DFT in our DFT code, in r²SCAN, PBEsol and LAK (the meta-GGA of Lebeda, Aschebrock and Kümmel), all on one structure. The junction's potential comes from a slab of 86 atoms, with about 15 Å or more of each crystal, k-points that span 38 Å or more, a Gaussian smearing of 0.1 eV and no search for lower electronic states. Each crystal's potential comes from a bulk run of its own. The plane waves fade out smoothly around 480 eV in r²SCAN, 360 eV in PBEsol and 570 eV in LAK. The conductance per area, G, is averaged over the electrons' energies at 300 K, with the atoms at rest, and is summed over 1,296 inequivalent k-points in r²SCAN, which the program refined. With G₁ and G₂ the perfect crystals' ballistic conductances, the specific resistance is 1/G − (1/G₁ + 1/G₂)/2, a formula that takes the arriving electrons' directions to be randomised. 1 fΩ m² is 10⁻¹⁵ Ω m². Those sizes and methods are of the cell with 4.98 guests per nm². The clean boundary has the same cutoffs, in its own repeat.", "structure_found_by": "The clean boundary is flat, ordered and at 0 K. 1,011 trials on interatomic potentials, ranked by the learned potential PET-MAD, proposed its forms, at the crystal's own composition. r²SCAN relaxed the best in a periodic bicrystal, whose boundaries are about 13 Å apart, and this is the lowest that ended soundly, or the simplest that ties with it. It was then set between two perfect crystals at r²SCAN's lattice, which were held at the offset of that bicrystal's grains, and r²SCAN relaxed the 20 Å between them again, in a slab with about 7 Å or more of each. At 1.24 guests per nm², a learned potential proposed the guest's sites, r²SCAN relaxed 4 of them, and the lowest sound one was taken. Each denser cell starts from that site in a smaller repeat, with no new search, so it needn't be the lowest form at its coverage, and whether it would form wasn't calculated. Every cell was relaxed as a bicrystal with guests at one of its two boundaries, whose grains could part and slide, and then between perfect crystals as the clean one was. The guests are an ordered array, and not a random one. The dilute guest had no moment over 0.1 μB, so no cell has spin.", "tests": "On 15 ordered grain boundaries in 11 conductors, 25 Å of each crystal in the slab changed the resistance by at most 0.5%. Relaxing a region about 10 Å thicker around each of those boundaries changed its resistance by at most 2%. As a second code, SIESTA with TBtrans repeated 200 of our smaller ordered boundaries in PBEsol, on the same structures and by the same formula. Of those, 95 had a guest, and 183 were drawn at random. It gave no result on 2 more. Our DFT code's whole resistance differed from SIESTA's by a median 1.3%, and by at most 20%. In seven null tests, in which the guest was the host's own atom in a shaken supercell, the resistance came within 1.5% of the clean boundary's, and our margin for a real change is twice that. Without the refined run, what the guests add in the main method moved by a median 0.2% of the clean boundary's resistance, and by at most 3%, in 51 cells of 19 cases. A null test at copper's coherent twin was then 3.6% off, so without that run the margin is 7% at a boundary that reflects under a tenth.", "lab_check": "We found no usable measurement of what a known amount of an impurity adds to a boundary's resistance. On elemental metals' clean boundaries this method missed its lab check, as in earlier studies, since real polycrystals resisted up to several times as much.", "the_dilute_site": {"about": "In r²SCAN, PBEsol and RPBE, on r²SCAN's structures, scaled to each method's lattice, at a fixed length and at 0 K. A negative energy favours the boundary over the guest's lowest such site in the bulk. In 20 tests, twice the area moved such an energy by about 0.04 eV on average (3 to 6% of the mean size), and by 0.2 eV at most. The lab check above isn't of these energies.", "sort": "in place of Ni", "distance_from_the_boundary's_plane_A": 1.05, "segregation_energy_eV": {"r²SCAN": -0.76, "PBEsol": -0.73, "RPBE": -0.67}}, "by_coverage": [{"guests_per_nm2": 1.24, "guests'_spacing_along_their_rows_and_between_those_A": [9.5, 8.5], "doubts": ["Some of these results are doubtful; see the notes after them."], "results": {"r²SCAN": {"specific_resistance_fOhm_m2": 0.351, "conductance_per_fOhm_m2": 0.7653, "perfect_crystal's_ballistic_conductance_per_fOhm_m2": 1.05, "percent_of_channels_reflected": 26.9, "program's_estimate_of_the_k_sum's_error_in_the_conductance_percent": 0.6}, "PBEsol": {"specific_resistance_fOhm_m2": 0.339, "conductance_per_fOhm_m2": 0.7748, "perfect_crystal's_ballistic_conductance_per_fOhm_m2": 1.05, "percent_of_channels_reflected": 26.2, "program's_estimate_of_the_k_sum's_error_in_the_conductance_percent": 0.6}, "LAK": {"specific_resistance_fOhm_m2": 0.369, "conductance_per_fOhm_m2": 0.7543, "perfect_crystal's_ballistic_conductance_per_fOhm_m2": 1.04, "percent_of_channels_reflected": 27.8, "program's_estimate_of_the_k_sum's_error_in_the_conductance_percent": 0.5}}, "clean_boundary's_specific_resistance_fOhm_m2": {"r²SCAN": 0.291, "PBEsol": 0.281, "LAK": 0.306}, "added_resistance_fOhm_m2": {"r²SCAN": 0.061, "PBEsol": 0.058, "LAK": 0.063}, "added_as_percent_of_the_clean": {"r²SCAN": 21, "PBEsol": 21, "LAK": 20}, "agreement": "All 3 methods with a value have it raise the resistance, by 20% to 21%.", "in_r²SCAN": {"guest's_neighbours_within_1.25_times_its_shortest_bonds_A": {"Ni": [2.48, 2.74, 2.74, 2.92, 2.92, 2.99], "Al": [2.63, 2.71, 2.71, 2.71, 2.72, 2.72, 2.82]}, "widening_over_the_clean_boundary_A": 0.09, "grains'_slide_from_the_start_A": 0.09, "largest_change_in_a_distance_under_3.5_A_from_the_start_A": 0.06, "guest's_Bader_charge_e": -1.01}, "notes_on_the_results": {"doubts": ["In r²SCAN and PBEsol and LAK this cell or the clean one lacks the second, refined self-consistent run, so their difference is less sure."]}}, {"guests_per_nm2": 2.49, "guests'_spacing_along_their_rows_and_between_those_A": [6.4, 6.3], "doubts": ["Some of these results are doubtful; see the notes after them."], "results": {"r²SCAN": {"specific_resistance_fOhm_m2": 0.433, "conductance_per_fOhm_m2": 0.7211, "perfect_crystal's_ballistic_conductance_per_fOhm_m2": 1.05, "percent_of_channels_reflected": 31.2, "program's_estimate_of_the_k_sum's_error_in_the_conductance_percent": 0.5}, "PBEsol": {"specific_resistance_fOhm_m2": 0.417, "conductance_per_fOhm_m2": 0.7304, "perfect_crystal's_ballistic_conductance_per_fOhm_m2": 1.05, "percent_of_channels_reflected": 30.4, "program's_estimate_of_the_k_sum's_error_in_the_conductance_percent": 0.7}, "LAK": {"specific_resistance_fOhm_m2": 0.449, "conductance_per_fOhm_m2": 0.7117, "perfect_crystal's_ballistic_conductance_per_fOhm_m2": 1.05, "percent_of_channels_reflected": 31.9, "program's_estimate_of_the_k_sum's_error_in_the_conductance_percent": 0.6}}, "clean_boundary's_specific_resistance_fOhm_m2": {"r²SCAN": 0.291, "PBEsol": 0.281, "LAK": 0.306}, "added_resistance_fOhm_m2": {"r²SCAN": 0.142, "PBEsol": 0.136, "LAK": 0.143}, "added_as_percent_of_the_clean": {"r²SCAN": 49, "PBEsol": 49, "LAK": 47}, "agreement": "All 3 methods with a value have it raise the resistance, by 47% to 49%.", "in_r²SCAN": {"guest's_neighbours_within_1.25_times_its_shortest_bonds_A": {"Ni": [2.49, 2.69, 2.69, 2.9, 2.9], "Al": [2.63, 2.68, 2.74, 2.74, 2.77, 2.77, 2.87, 3.17]}, "widening_over_the_clean_boundary_A": 0.24, "grains'_slide_from_the_start_A": 0.43, "largest_change_in_a_distance_under_3.5_A_from_the_start_A": 0.36, "guest's_Bader_charge_e": -1.04}, "notes_on_the_results": {"doubts": ["From its start at the searched site the grains slid by 0.4 Å, and neighbours' distances changed by up to 0.4 Å. So the boundary has changed its form, and the added resistance includes that.", "In r²SCAN and PBEsol and LAK this cell or the clean one lacks the second, refined self-consistent run, so their difference is less sure."]}}, {"guests_per_nm2": 4.98, "guests'_spacing_along_their_rows_and_between_those_A": [4.0, 5.0], "doubts": ["Some of these results are doubtful; see the notes after them."], "results": {"r²SCAN": {"specific_resistance_fOhm_m2": 0.72, "conductance_per_fOhm_m2": 0.597, "perfect_crystal's_ballistic_conductance_per_fOhm_m2": 1.05, "percent_of_channels_reflected": 43.0, "program's_estimate_of_the_k_sum's_error_in_the_conductance_percent": 0.5}, "PBEsol": {"specific_resistance_fOhm_m2": 0.672, "conductance_per_fOhm_m2": 0.616, "perfect_crystal's_ballistic_conductance_per_fOhm_m2": 1.05, "percent_of_channels_reflected": 41.4, "program's_estimate_of_the_k_sum's_error_in_the_conductance_percent": 0.5}, "LAK": {"specific_resistance_fOhm_m2": 0.751, "conductance_per_fOhm_m2": 0.5858, "perfect_crystal's_ballistic_conductance_per_fOhm_m2": 1.05, "percent_of_channels_reflected": 44.0, "program's_estimate_of_the_k_sum's_error_in_the_conductance_percent": 0.6}}, "clean_boundary's_specific_resistance_fOhm_m2": {"r²SCAN": 0.291, "PBEsol": 0.281, "LAK": 0.306}, "added_resistance_fOhm_m2": {"r²SCAN": 0.429, "PBEsol": 0.391, "LAK": 0.445}, "added_as_percent_of_the_clean": {"r²SCAN": 148, "PBEsol": 139, "LAK": 145}, "agreement": "All 3 methods with a value have it raise the resistance, by 139% to 148%.", "in_r²SCAN": {"guest's_neighbours_within_1.25_times_its_shortest_bonds_A": {"Ni": [2.59, 2.63, 2.67, 2.67], "Al": [2.66, 2.85, 2.85, 3.18]}, "widening_over_the_clean_boundary_A": 1.13, "grains'_slide_from_the_start_A": 2.17, "largest_change_in_a_distance_under_3.5_A_from_the_start_A": 2.2, "guest's_Bader_charge_e": "left out, as the program doubted its basins"}, "notes_on_the_results": {"doubts": ["From its start at the searched site the grains slid by 2.2 Å, and neighbours' distances changed by up to 2.2 Å. So the boundary has changed its form, and the added resistance includes that.", "In r²SCAN and PBEsol and LAK this cell or the clean one lacks the second, refined self-consistent run, so their difference is less sure."]}}], "the_boundary": {"about": "In r²SCAN, for the clean boundary in the periodic bicrystal. A bond joins unlike atoms within 3.1 Å. An atom is disturbed if its neighbours lie, as a root mean square, over a tenth of the shortest bond from their places in either grain.", "lattice_constants_A": [2.864, 2.864, 2.864], "energy_J_m2": 0.427, "excess_volume_A3_per_A2": 0.12, "repeat's_area_A2": 20.1, "the_boundary's_plane_is": "a mirror", "disturbed_atoms_per_nm2": 29.9, "net_bonds_missing_per_nm2": 10.0, "shortest_distances_A": {"bicrystal": {"Al–Al": 2.61, "Al–Ni": 2.43, "Ni–Ni": 2.52}, "bulk": {"Al–Al": 2.86, "Al–Ni": 2.48, "Ni–Ni": 2.86}}}, "structure_at_4.98_guests_per_nm2": {"guest's_place_among_the_atoms_between_counted_from_0": 15, "repeat_in_the_plane_A": [[4.05, 0.0, 0.0], [0.0, 4.9602, 0.0]], "lower_crystal": {"fills_the_heights_below_A": 2.932, "vectors_A": [[4.05, 0.0, 0.0], [0.0, 4.9602, 0.0], [-2.025, 1.6534, 1.1691]], "atoms_A": [["Ni", 0.913, 3.312, 3.516], ["Al", 0.913, 4.139, 5.854]]}, "atoms_between_A": [["Al", 0.911, 0.828, 3.518], ["Ni", 0.912, 3.31, 3.509], ["Al", 2.935, 2.479, 4.693], ["Ni", 2.935, -0.001, 4.684], ["Al", 0.908, 4.122, 5.85], ["Ni", 0.908, 1.638, 5.853], ["Al", 2.932, 0.816, 7.034], ["Ni", 2.932, 3.289, 7.042], ["Al", 0.905, 2.477, 8.169], ["Ni", 0.905, 4.924, 8.19], ["Ni", 2.929, 1.731, 9.39], ["Al", 2.929, 4.166, 9.411], ["Al", 0.905, 0.845, 10.395], ["Ni", 0.903, 3.265, 10.514], ["Al", 2.929, 2.182, 11.788], ["Sn", 0.88, 4.619, 12.77], ["Ni", 2.908, 0.8, 14.087], ["Al", 2.906, 3.229, 14.209], ["Al", 0.881, 1.631, 15.26], ["Ni", 0.881, 4.139, 15.312], ["Ni", 2.905, 2.408, 16.449], ["Al", 2.905, 4.911, 16.462], ["Ni", 0.879, 0.763, 17.61], ["Al", 0.879, 3.251, 17.624], ["Al", 2.903, 1.596, 18.793], ["Ni", 2.903, 4.076, 18.799], ["Ni", 0.876, 2.423, 19.956], ["Al", 0.876, 4.906, 19.96], ["Al", 2.9, 3.257, 21.131], ["Ni", 2.9, 0.78, 21.138], ["Al", 0.873, 1.607, 22.297], ["Ni", 0.874, 4.089, 22.307], ["Al", 2.897, 4.908, 23.47], ["Ni", 2.897, 2.426, 23.466]], "upper_crystal": {"fills_the_heights_above_A": 24.054, "vectors_A": [[-4.05, 0.0, 0.0], [0.0, -4.9602, 0.0], [2.025, -1.6534, 1.1691]], "atoms_A": [["Ni", 2.895, 4.081, 18.793], ["Al", 2.895, 3.255, 21.131]]}}, "run_times": ["r²SCAN relaxation between two leads, in our DFT code (58 atoms): 12 s on one H200.", "r²SCAN relaxation of a bicrystal and its third vector, in our DFT code, 2 runs (88 to 176 atoms): 55 to 86 s each on 32 vCPUs (AMD EPYC).", "r²SCAN relaxation of a bicrystal and its third vector, in our DFT code, 2 runs (88 to 176 atoms): 11 s each on one H200.", "r²SCAN relaxation between two leads, in our DFT code, 3 runs (58 to 232 atoms): 78 to 330 s each on 32 vCPUs (AMD EPYC, Intel Xeon).", "r²SCAN transmission in our DFT code, 4 runs (86 to 344 atoms): 40 to 494 s each on one H100.", "PBEsol transmission in our DFT code, 3 runs (86 to 344 atoms): 65 to 357 s each on one H100.", "LAK transmission in our DFT code, 3 runs (86 to 344 atoms): 74 to 690 s each on one H100.", "PBEsol transmission in our DFT code (86 atoms): 1,078 s on 32 vCPUs (Intel Xeon).", "LAK transmission in our DFT code (86 atoms): 248 s on 32 vCPUs (AMD EPYC).", "r²SCAN relaxation of a bicrystal and its third vector, in our DFT code, 2 runs (44 atoms): 21 to 175 s each on 16 vCPUs (AMD EPYC, Intel Xeon)."]}